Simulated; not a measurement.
{"subject": "a clean grain boundary", "material": "Mo (bcc)", "boundary": "Σ79 (11 1 6)[11-2] symmetric tilt boundary", "method": "Plane-wave PAW DFT in our DFT code, at 0 K, without vibrations or spin–orbit coupling. The cell is a periodic bicrystal of 100 atoms, with two equivalent boundaries about 13 Å apart. r²SCAN relaxed its atoms (to 0.01 eV/Å, from a shaken start in place of the program's test for saddles) and its third vector, with the other two held at r²SCAN's bulk lattice. The boundary's energy is the bicrystal's excess over the perfect crystal, on the same k-points in the plane. The work of separation is the energy to part one boundary into two faces in the same repeat, so it has no plastic work and no larger reconstruction. The faces are as the cut leaves them, and may keep part of the boundary. r²SCAN relaxed the faces on a coarser mesh, and their energy is on the bicrystal's. The values in PBEsol and RPBE are single points on r²SCAN's structures, scaled evenly to each method's own bulk volume. The bicrystal's mesh has 54 k-points, a Gaussian smearing of 0.15 eV is extrapolated to none, and the smooth cutoff's middle is 450 eV in r²SCAN, 450 eV in PBEsol and 450 eV in RPBE. The search for lower electronic states was on for these energies.", "search": "Potentials only proposed the structures. 913 trials, many with annealing, varied the grains' slide and the boundary's number of atoms, in repeats of up to 2 coincidence cells. Most ran on the learned potential NEP89, and the learned potential PET-MAD ranked the best. The first two searches, which were independent, ended on the same energy. r²SCAN relaxed 4 candidates, and this is the lowest that ended soundly, or the simplest within 0.003 J/m² plus 0.7% of it. The cut is the weakest that the potential found among 83 flat and wavy ones, with the two weakest compared in r²SCAN.", "lab_check": "This sort missed its lab check, of clean boundaries in metals. The median of three of our higher-energy boundaries stood for a polycrystal. The energies were measured hot, and ours are at 0 K. Works of separation are unchecked.", "our_tests": "These are of samples from all our crystals. Of 62 boundaries searched again, about three times as long and from other seeds, 4 fell by 3 to 5% in energy and no other by over 1%. In 30, grains 1.7 times as thick changed the energy by 1.3% on average (at most 6.5%), and the excess volume by 0.03 Å (10% of its mean). Relaxing 13 again, with no symmetry and the program's own tolerances and test for saddles, left 12 within 0.5%, while one grain of the other transformed. On six, VASP's r²SCAN was within 3% of our DFT code's in the work of separation, and in the energy within 4%, or 0.003 J/m² for a twin of 0.02.", "geometry": {"relation": "The upper grain is the lower one turned by 180° about the boundary's normal.", "disorientation_deg": 34.0, "lower_grain's_directions": {"x": "[11-2]", "y": "[-4 14 5]"}, "r²SCAN_lattice_constants_A": [3.151, 3.151, 3.151], "in_series": ["symmetric tilt about [11-2], at 111.5° (the tilt angle, which is 0° on (1-10))"]}, "boundary_energy_J_m2": {"r²SCAN": 2.315, "PBEsol": 2.259, "RPBE": 2.07}, "work_of_separation_J_m2": {"r²SCAN": 4.38, "PBEsol": 4.67, "RPBE": 3.77}, "agreement": "The methods agree on the sign of the boundary's energy, and span 11% of r²SCAN's value. The methods agree on the sign of the work of separation, and span 21% of r²SCAN's value.", "r²SCAN_form": {"about": "A bond joins atoms within 3.8 Å. An atom is disturbed if its nearest shells, of twelve or more atoms, lie, as a root mean square, over a tenth of the shortest bond from their places in either grain. A hole's radius is the distance from its middle to the nearest nucleus. Counts are for one boundary.", "excess_volume_A3_per_A2": 0.3, "repeat_in_coincidence_cells": 1, "repeat's_area_A2": 62.4, "the_boundary's_plane_is": "no mirror or glide plane", "disturbed_atoms_per_nm2": 32.1, "net_bonds_missing_per_nm2": 9.6, "bonds_cut_in_separation_per_nm2": 54.5, "shortest_distances_A": {"bicrystal": {"Mo–Mo": 2.38}, "bulk": {"Mo–Mo": 2.73}}, "roomiest_hole's_radius_A": {"bicrystal": 2.24, "bulk": 1.76}}, "r²SCAN_sites": {"about": "The 12 most disturbed of the boundary's unlike sites, and then the bulk's.", "columns": ["element", "height_over_the_boundary_A", "in_each_repeat", "bonds", "shortest_bond_A", "mean_bond_A", "voronoi_volume_A3", "bader_charge_e"], "rows": [["Mo", -0.26, 1, 11, 2.42, 2.78, 15.1, -0.21], ["Mo", -0.25, 1, 12, 2.51, 2.88, 16.6, -0.08], ["Mo", 0.85, 1, 12, 2.38, 2.87, 15.7, -0.15], ["Mo", -0.04, 1, 16, 2.65, 3.11, 17.8, 0.09], ["Mo", -0.3, 1, 14, 2.68, 2.99, 17.4, 0.05], ["Mo", 0.93, 1, 14, 2.52, 3.01, 16.8, 0.04], ["Mo", 1.04, 1, 13, 2.63, 2.98, 17.6, 0.02], ["Mo", -1.39, 1, 13, 2.38, 2.95, 15.7, -0.13], ["Mo", -0.68, 1, 16, 2.64, 3.15, 18.5, 0.09], ["Mo", 1.36, 1, 14, 2.66, 3.02, 17.5, 0.06], ["Mo", -1.49, 1, 13, 2.52, 2.93, 16.4, -0.02], ["Mo", 1.93, 1, 13, 2.51, 2.93, 16.1, -0.09], ["Mo", "bulk", null, 14, 2.73, 2.91, 15.6, 0.0]]}, "r²SCAN_other_forms": [{"repeat_in_coincidence_cells": 1, "boundary_energy_J_m2": 2.321, "excess_volume_A3_per_A2": 0.28}, {"repeat_in_coincidence_cells": 2, "boundary_energy_J_m2": 2.343, "excess_volume_A3_per_A2": 0.28}], "r²SCAN_structure": {"about": "The relaxed bicrystal, in Cartesian Å. One boundary lies at z = 12.83, and the other at about 0.", "cell": [[7.718, 0.0, 0.0], [1.286, 8.084, 0.0], [0.0, 0.0, 25.66]], "atoms": ["Mo 1.23 1.21 0.85", "Mo 2.46 4.13 0.93", "Mo 3.78 6.94 1.04", "Mo 3.81 1.85 1.36", "Mo 5.15 4.85 1.82", "Mo 6.44 7.70 1.93", "Mo 6.43 2.45 2.14", "Mo 7.75 5.32 2.33", "Mo 7.69 0.02 2.65", "Mo 1.23 2.93 2.91", "Mo 2.54 5.78 3.14", "Mo 2.57 0.55 3.41", "Mo 3.83 3.40 3.66", "Mo 5.13 6.32 3.92", "Mo 5.12 1.10 4.15", "Mo 6.42 3.95 4.41", "Mo 7.70 6.82 4.65", "Mo 7.70 1.60 4.90", "Mo 1.26 4.47 5.14", "Mo 2.56 7.33 5.40", "Mo 2.55 2.11 5.66", "Mo 3.83 4.98 5.91", "Mo 5.12 7.85 6.16", "Mo 5.13 2.62 6.41", "Mo 6.41 5.49 6.66", "Mo 6.42 0.27 6.91", "Mo 7.69 3.13 7.16", "Mo 1.27 6.01 7.40", "Mo 1.26 0.79 7.67", "Mo 2.55 3.66 7.90", "Mo 3.82 6.53 8.16", "Mo 3.83 1.29 8.41", "Mo 5.11 4.16 8.64", "Mo 6.40 7.04 8.89", "Mo 6.42 1.77 9.20", "Mo 7.71 4.64 9.37", "Mo 1.28 7.57 9.69", "Mo 1.24 2.34 9.97", "Mo 2.53 5.22 10.13", "Mo 3.83 8.08 10.44", "Mo 3.82 2.82 10.59", "Mo 5.14 5.75 10.83", "Mo 5.14 0.41 11.27", "Mo 6.40 3.24 11.34", "Mo 7.70 6.07 11.44", "Mo 7.73 1.11 12.15", "Mo 2.64 6.91 12.53", "Mo 3.93 4.47 12.57", "Mo 2.70 1.63 12.58", "Mo 1.29 4.04 12.79", "Mo 7.78 6.87 13.68", "Mo 6.54 3.95 13.76", "Mo 5.23 1.14 13.87", "Mo 5.19 6.24 14.19", "Mo 3.85 3.24 14.65", "Mo 2.57 0.38 14.76", "Mo 2.58 5.63 14.97", "Mo 1.25 2.76 15.16", "Mo 1.32 8.06 15.48", "Mo 7.77 5.16 15.74", "Mo 6.47 2.31 15.97", "Mo 6.43 7.54 16.24", "Mo 5.17 4.68 16.49", "Mo 3.88 1.77 16.75", "Mo 3.88 6.99 16.98", "Mo 2.58 4.14 17.24", "Mo 1.30 1.26 17.48", "Mo 1.30 6.49 17.73", "Mo 7.74 3.62 17.97", "Mo 6.45 0.75 18.23", "Mo 6.46 5.98 18.49", "Mo 5.17 3.11 18.74", "Mo 3.88 0.23 18.99", "Mo 3.87 5.47 19.24", "Mo 2.59 2.59 19.49", "Mo 2.59 7.81 19.74", "Mo 1.31 4.95 19.99", "Mo 7.74 2.08 20.23", "Mo 7.74 7.29 20.50", "Mo 6.46 4.43 20.73", "Mo 5.18 1.56 20.98", "Mo 5.17 6.79 21.24", "Mo 3.90 3.92 21.47", "Mo 2.61 1.05 21.72", "Mo 2.59 6.31 22.03", "Mo 1.29 3.45 22.20", "Mo 7.72 0.52 22.52", "Mo 7.76 5.74 22.80", "Mo 6.47 2.86 22.96", "Mo 5.17 0.00 23.27", "Mo 5.18 5.27 23.42", "Mo 3.87 2.34 23.66", "Mo 3.87 7.68 24.10", "Mo 2.60 4.84 24.17", "Mo 1.31 2.02 24.27", "Mo 1.28 6.97 24.98", "Mo 6.36 1.18 25.36", "Mo 5.07 3.61 25.40", "Mo 6.31 6.45 25.41", "Mo 7.71 4.05 25.62"]}, "run_times": ["search for the boundary's low forms, on the learned potential NEP89 (in LAMMPS) and the learned potential PET-MAD, 2 runs: 370 to 598 s each on 16 vCPUs (AMD EPYC).", "r²SCAN relaxation of the bulk, in our DFT code (1 atoms): 12 s on 16 vCPUs (AMD EPYC).", "r²SCAN relaxation of one form of the boundary, with single points of it and of the perfect crystal, in our DFT code, 3 runs (98 to 100 atoms): 615 to 781 s each on 16 vCPUs (AMD EPYC).", "r²SCAN relaxation of one form of the boundary, with single points of it and of the perfect crystal, in our DFT code (202 atoms): 1,534 s on 32 vCPUs (AMD EPYC).", "r²SCAN single points of the bicrystal and the perfect crystal, in our DFT code, 2 runs (100 to 202 atoms): 1,377 to 5,484 s each on 32 vCPUs (AMD EPYC, Intel Xeon).", "search for the weakest cut, on the learned potential PET-MAD (100 atoms): 68 s on 16 vCPUs (AMD EPYC).", "r²SCAN relaxation and single point of the cleaved cell, in our DFT code, 2 runs (100 atoms): 1,006 to 1,548 s each on 32 vCPUs (AMD EPYC, Intel Xeon).", "PBEsol relaxation of the bulk, in our DFT code (1 atoms): 13 s on 16 vCPUs (AMD EPYC).", "PBEsol single points of the bicrystal and the perfect crystal, in our DFT code (100 atoms): 1,508 s on 16 vCPUs (AMD EPYC).", "PBEsol single point of the cleaved cell, in our DFT code (100 atoms): 422 s on 32 vCPUs (Intel Xeon).", "RPBE relaxation of the bulk, in our DFT code (1 atoms): 13 s on 16 vCPUs (AMD EPYC).", "RPBE single points of the bicrystal and the perfect crystal, in our DFT code, in which at least one calculation stopped for want of memory: 903 s on 16 vCPUs (AMD EPYC).", "RPBE single points of the bicrystal and the perfect crystal, in our DFT code (100 atoms): 965 s on 32 vCPUs (Intel Xeon).", "RPBE single point of the cleaved cell, in our DFT code (100 atoms): 913 s on 32 vCPUs (Intel Xeon).", "r²SCAN single points of the bicrystal and the perfect crystal, in our DFT code (98 atoms): 4,278 s on 16 vCPUs (Intel Xeon).", "r²SCAN single points of the bicrystal and the perfect crystal, in our DFT code, in which at least one calculation stopped for want of memory: 2,875 s on 32 vCPUs (AMD EPYC)."]}